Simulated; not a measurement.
{"formula": "CaHfSb", "space_group": "P4/nmm", "property": "Bader charges", "method": {"name": "r²SCAN+rVV10, with Bader's analysis of the density", "program": "our DFT code", "known_error": "In our tests on over 100 crystals, our DFT code's and VASP's mean charges of an element differed by 0.01 e in the median, and by about 0.3 e at most, in perchlorates, where our DFT code's match a calculation with all the electrons."}, "notes": ["A Bader charge is not an oxidation state: in a salt it's usually smaller, and in an alloy it also counts how the atoms share the space.", "Our own script averages the atoms' charges, and gives any maximum of the density on a bond between two like atoms of a non-metal or metalloid to those atoms.", "Electrons between the atoms, as in an electride, count as an atom's unless the density has a maximum there.", "The values leave out spin–orbit coupling."], "values": {"mean_charges_e": {"Ca": 1.35, "Hf": 0.54, "Sb": -1.88}, "mean_basin_volumes_Å3": {"Ca": 14.8, "Hf": 21.3, "Sb": 41.5}}, "structure": {"origin_choice": 2, "cell": {"a": 4.326, "c": 8.288}, "sites": [["Ca", "2c", 0.25, 0.25, 0.3437], ["Hf", "2a", 0.75, 0.25, 0], ["Sb", "2c", 0.25, 0.25, 0.7424]], "relaxed_in": "r²SCAN+rVV10", "starting_structure": "a calculated one from the Alexandria database"}, "ground_state": {"method": "r²SCAN+rVV10", "program": "our DFT code", "energy_above_hull_meV_per_atom": 75, "magnetic_order": "none"}, "run_times": {"this_property": ["Our DFT code, r²SCAN+rVV10 single point with Bader charges (6 atoms, 576 k-points): 17 s on 4 vCPUs (AMD EPYC)."]}}